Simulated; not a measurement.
{"fragment": "CH3", "formula": "CH3", "covered_by": "Co*, 6 in the cell, or 5.4 a nm²", "face": "CoSi₂(111)", "about": "Part of a network of reactions for the thermal atomic layer deposition of CoSi2 on itself. The slab was cut from the crystal at rev-vdW-DF2's lattice (a = 5.349 Å), and is 10.7 Å thick, with its lowest 50% of atoms held and Si outermost. In rev-vdW-DF2 it had the lowest surface energy of 18 endings of 9 low-index faces that aren't polar, each in its smallest cell, at chemical potentials midway between those of the film's equilibria with its two neighbouring solids. In rev-vdW-DF2's tests of this slab with Cl, CO and an adatom, a finer k-mesh than the energies' moved an energy of adsorption by up to 0.02 eV (1.6%), a wider cell (where the site was the same) by 0.01 eV (1.2%), and more held layers by 0.09 eV (7.5%), where the percentages are of those energies' mean size.", "method": "Plane-wave PAW DFT in our DFT code. rev-vdW-DF2 made the structures and vibrations, from starts that learned potentials proposed, and r²SCAN+rVV10, optB88-vdW and RPBE are single points on those structures. optB88-vdW is close kin to rev-vdW-DF2, so their agreement shows little. RPBE has no dispersion, so it binds large fragments too weakly, to the slab and to each other. A star marks what is adsorbed. Energies are electronic, with no zero-point energy unless they say so. PET-MAD ran with D3 dispersion. The slab is Co36Si72, with its lowest 54 atoms held, in a cell of 1.12 nm² by 27.5 Å, with a dipole correction. Its k-mesh is 2×2 shifted for structures and 3×3 shifted for energies, which are extrapolated from a Gaussian smearing of 0.2 eV. Each energy had a search for lower electronic states. rev-vdW-DF2's also tested for a magnet, and the other methods have spin only where it found one. But r²SCAN+rVV10, which favours magnets, was tried with spin on this layer in any case. In a bond or a structure the slab's atoms are marked (s) and the layer's (l), and z is from the slab's highest atom under the layer alone. Atoms count as bonded within 1.22 times the sum of their covalent radii plus 0.1 Å, and hollows of different stacking aren't told apart. Wavenumbers are with the slab held still, so by the reduced mass the stretch of a bond to one of its atoms is too low, by up to about half where that atom is much the lighter. The layer is held still too, so the stretch of a heavy atom's bond to one of its light atoms can be several times too low. The layer serves as the surface. Its atoms stay near their places in the lowest arrangement found in which all touch the slab, and none of the slab's moves by over about 1.8 Å. Each energy is taken against that layer alone. Whatever the equation names is added to the whole layer. Whether such a layer would form, or last at a process's temperature, isn't tested here.", "the_layer_alone_in_rev-vdW-DF2": {"copies_by_their_bonds": {"Co to 3 Co and 4 Si": 6}}, "known_errors": ["Against 9 binding energies of H, O and small molecules on Ru, Rh and Ir, derived from measurements, the mean absolute error was 0.33 eV (29% of the mean size) in rev-vdW-DF2, 0.49 (43%) in r²SCAN+rVV10, 0.33 (29%) in optB88-vdW and 0.29 (25%) in RPBE. In rev-vdW-DF2, all of them were too strong. RPBE's error is mostly that of NH₃ and two alkanes, which it binds too weakly or not at all. In rev-vdW-DF2, 7 differences between them of over 0.2 eV (0.61 on average) were 25% off, and 100% had the right sign. So rev-vdW-DF2 missed our pass mark (0.2 eV and 25%, with differences under 50% off and 85% right in sign). Trends between faces are barely tested. No measured case had a halogen, a precursor or a large ligand, or was on Mo or a compound.", "That check is of clean faces. Among spectators only two values were checked, water's binding among O on Ru and CO's barrier to burning among O on Rh (with 0.44 of a layer, against the measured 0.5), and the mean absolute error was 0.18 eV (20% of the mean size) in rev-vdW-DF2, 0.33 (37%) in r²SCAN+rVV10, 0.18 (21%) in optB88-vdW and 0.27 (30%) in RPBE. These are too few for a pass.", "A lower arrangement may exist. A fragment that is no step's reactant has seldom had such a start.", "Of 161 random states and tops on covered faces, a search twice as long from another seed found one lower by over 0.1 eV for 29 (18%), by 1.12 eV at most, and only a higher one for 25. It found one for 1 of the 2 that had none.", "In 14 random cases with no spin in the narrower cells, VASP's r²SCAN+rVV10 gave the saddles' heights over their two ends within 0.008 eV of this program's on average (1.0% of their mean size), and 0.04 eV at worst."], "search": "The learned potential PET-MAD relaxed 32 starts, and then 16 changes to the lowest. Another learned potential relaxed the lowest again, with more starts. DFT relaxed 4 of the proposed structures.", "reaction": "CH3(g) → CH3*", "its_energy_eV": {"covered": {"rev-vdW-DF2": -2.15, "r²SCAN+rVV10": -1.99, "optB88-vdW": -2.09, "RPBE": -1.61, "range": "0.54 eV, 28% of their mean size (0.16 eV without RPBE)", "signs": "agree"}, "clean": {"rev-vdW-DF2": -2.35, "r²SCAN+rVV10": -2.34, "optB88-vdW": -2.32, "RPBE": -1.9}}, "rise_from_the_clean_face_eV": {"rev-vdW-DF2": 0.2, "r²SCAN+rVV10": 0.34, "optB88-vdW": 0.23, "RPBE": 0.28, "range": "0.14 eV, 53% of their mean size (0.14 eV without RPBE)", "signs": "agree"}, "in_rev-vdW-DF2": {"bonded": "C to 1 Co and 1 Si", "bonded_on_the_clean_face": "C to 1 Si", "bonds_to_the_slab_Å": {"C1–Si(s)": [1.97], "C1–Co(l)": [2.21]}, "own_bonds_Å": {"C1–H2": 1.1, "C1–H3": 1.1, "C1–H4": 1.14}, "bader_charge_e": -0.56, "bader_charges_e": {"C1": -0.64, "H2": 0.04, "H3": 0.04, "H4": -0.01}, "work_function_eV": {"the_layer_alone": 4.79, "with_it": 4.56}, "wavenumbers_cm-1": "128 215 299 451 708 717 1253 1283 1407 2576 2964 3036", "structure_Å": "C1 0.00 0.00 1.64; H2 0.91 -0.47 2.05; H3 -0.91 -0.46 2.05; H4 0.00 1.06 2.05; Si(s) 0.00 -0.37 -0.30; Co(l) 0.00 1.79 0.34"}, "doubts": ["Some of these results are doubtful; see the notes after them."], "notes_on_the_results": {"doubts": ["CH3* has a moment in r²SCAN+rVV10 that differs from rev-vdW-DF2's by over 2 μB, so that energy may include the slab's own magnetism.", "CH3* had the program's warning on its electronic state: lower energy magnetic state.", "The layer alone has a moment in r²SCAN+rVV10 that differs from rev-vdW-DF2's by over 2 μB, so that energy may include the slab's own magnetism."]}, "run_times": ["a search for a fragment's layers with the learned potential PET-MAD (134 atoms): 1,951 s on 16 vCPUs (AMD EPYC).", "anneals by molecular dynamics, and relaxations with a learned potential, and not DFT (114 atoms): 98 s on one shared H100.", "relaxations with a learned potential, and not DFT, 2 runs (114 to 118 atoms): 1 to 5 s each on one shared H100.", "rev-vdW-DF2 relaxation of a slab in our DFT code, 8 runs (114 to 118 atoms): 121 to 970 s each on 16 vCPUs (AMD EPYC, Intel Xeon).", "rev-vdW-DF2 single point on a slab in our DFT code, with a search for lower electronic states, 3 runs (114 to 118 atoms): 68 to 474 s each on 16 vCPUs (AMD EPYC, Intel Xeon).", "a search for a fragment's poses with the learned potential PET-MAD (118 atoms): 128 s on 16 vCPUs (AMD EPYC).", "r²SCAN+rVV10 single point on a slab in our DFT code, with a search for lower electronic states, 2 runs (114 to 118 atoms): 173 to 235 s each on 16 vCPUs (AMD EPYC).", "optB88-vdW single point on a slab in our DFT code, with a search for lower electronic states, 2 runs (114 to 118 atoms): 67 to 211 s each on 16 vCPUs (AMD EPYC, Intel Xeon).", "RPBE single point on a slab in our DFT code, with a search for lower electronic states, 2 runs (114 to 118 atoms): 55 to 68 s each on 16 vCPUs (AMD EPYC, Intel Xeon).", "r²SCAN+rVV10 single point on a slab in our DFT code, with a search for lower electronic states, 2 runs (114 to 118 atoms): 503 to 939 s each on 32 vCPUs (AMD EPYC, Intel Xeon).", "rev-vdW-DF2 force constants of an adsorbate by finite differences in our DFT code (118 atoms): 347 s on 16 vCPUs (AMD EPYC)."]}